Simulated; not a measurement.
{"formula": "Y4Zr3O12", "space_group": "P1", "property": "surface energy and band edges", "of": {"face": "(2 -3 1)", "terminations": ["3 O, with Y4Zr3O9 at 0.34 Å beneath it as cut", "Y4Zr3O9, with 3 O at 0.34 Å beneath it as cut"]}, "method": {"name": "r²SCAN on a slab, with HSE06 for the band edges that are marked so", "program": "dft", "known_error": "We haven't tested such a face's values against measurement."}, "notes": ["The cut breaks 9.6 Y–O (2.20 to 2.68 Å) and 8.1 Zr–O (2.06 to 2.57 Å) bonds per nm², for the two new faces together.", "The slab's two sides differ, so its energy and stress are their means, and any pair of numbers is in the order of the terminations.", "The slab is bare and stoichiometric. A learned potential (PET-OMat) chose its cut and starting positions, from which r²SCAN relaxed it, with its middle held. A reconstruction may have been missed.", "The remaining notes are on the crystal's structure and ground state.", "The gap in r²SCAN is typically 20 to 30% too narrow, by our tests."], "caution": "Some of these results are doubtful; see the notes after them.", "structure": {"cell": {"a": 6.373, "b": 6.394, "c": 6.392, "alpha": 98.85, "beta": 99.26, "gamma": 99.69}, "sites": [["Y", "1a", 0, 0, 0], ["Y", "1a", 0.0912, 0.2527, 0.5551], ["Y", "1a", 0.3928, 0.7812, 0.7246], ["Y", "1a", 0.5581, 0.0796, 0.2558], ["Zr", "1a", 0.3122, 0.5295, 0.1651], ["Zr", "1a", 0.7021, 0.3934, 0.8627], ["Zr", "1a", 0.8401, 0.7004, 0.4696], ["O", "1a", 0.0188, 0.3544, 0.954], ["O", "1a", 0.106, 0.9509, 0.679], ["O", "1a", 0.1141, 0.5733, 0.4223], ["O", "1a", 0.2724, 0.2283, 0.2738], ["O", "1a", 0.2769, 0.8077, 0.0493], ["O", "1a", 0.3815, 0.4461, 0.8044], ["O", "1a", 0.5209, 0.783, 0.4239], ["O", "1a", 0.6262, 0.0795, 0.9188], ["O", "1a", 0.6447, 0.4837, 0.1815], ["O", "1a", 0.7534, 0.3165, 0.5493], ["O", "1a", 0.7715, 0.7043, 0.7838], ["O", "1a", 0.8764, 0.9546, 0.2981]], "relaxed_in": "r²SCAN", "starting_structure": "a calculated one from the Materials Project", "slab": {"atoms": 171, "thickness_A": 16.6, "surface_cell": {"a": 9.11, "b": 15.18, "gamma": 78.0}}}, "values": {"mean_surface_energy_J_per_m2": 1.37, "ionisation_energy_eV": null, "electron_affinity_eV": null, "mean_tensile_surface_stress_averaged_over_directions_N_per_m": 1.1, "outer_atoms_move_out_from_slab_middle_A": [{"O": {"least": -0.23, "greatest": -0.08}}, {"Y": {"least": -0.14, "greatest": 0.05}, "O": {"least": -0.1, "greatest": 0.62}, "Zr": {"least": -0.3, "greatest": -0.04}}]}, "ground_state": {"method": "r²SCAN", "program": "dft", "energy_above_hull_meV_per_atom": 7, "magnetic_order": "none"}, "notes_on_the_results": {"notes": ["Once relaxed, the slab seems to have an electric field inside, which tilts its levels from one face to the other. So its levels are unreliable, and aren't given as values.", "Relaxing forms new Y–O bonds of 2.29 Å in place of severed ones.", "It moves O atoms by up to 2.0 Å, so the values are of a face that has rearranged, and may no longer end as it was cut.", "The remaining notes are on the crystal's structure and ground state.", "The crystal lies 7 meV per atom above another structure of this formula, one from the Materials Project in space group P-1."]}, "run_times": {"this_property": ["The learned potential PET-OMat, first guess at the structure, which DFT may not use (19 atoms): 15 s on 4 vCPUs (AMD EPYC).", "The learned potential PET-OMat, screening and relaxations of candidate slabs, 5 runs (at most 128 atoms): from 78 s (1 face) to 16 min (22 faces) on 16 vCPUs (AMD EPYC), summing to 23 min.", "r²SCAN single point, 20 runs: from 9 s (19 atoms, 72 k-points) to 12 min (171 atoms, 24 k-points, cell with vacuum) on 16 vCPUs (AMD EPYC), summing to 36 min.", "r²SCAN single point (19 atoms, 64 k-points): 25 s on 4 vCPUs (AMD EPYC).", "r²SCAN relaxation in a fixed cell, 6 runs (cell with vacuum): from 38 s (76 atoms, 6 k-points, 5 steps) to 2.6 min (171 atoms, 4 k-points, 7 steps) on 16 vCPUs (AMD EPYC), summing to 10 min.", "r²SCAN single point with band energies, 3 runs (cell with vacuum): from 2.5 min (114 atoms, 8 k-points, bands at 17 k-points) to 5.6 min (171 atoms, 6 k-points, bands at 14 k-points) on 16 vCPUs (AMD EPYC), summing to 14 min.", "r²SCAN single point with band energies, 2 runs (19 atoms, bands at 1 k-point): 13 s (3×3×3 k-mesh) and 14 s (36 k-points) on 4 vCPUs (AMD EPYC).", "HSE06 single point with band energies (19 atoms, 3×3×3 k-mesh, bands at 7 k-points): 26 s on 16 vCPUs (AMD EPYC).", "HSE06 single point, 3 runs (2 k-points, cell with vacuum): from 63 s (76 atoms) to 2.6 min (114 atoms) on 16 vCPUs (AMD EPYC), summing to 6.1 min.", "Together these used 24 vCPU-hours.", "These runs were for 5 cuts of its faces together."]}}